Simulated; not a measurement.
{"formula": "PrPt", "space_group": "Pnma", "property": "an error bar on a formation energy", "method": {"name": "BEEF-vdW's ensemble, starting from the crystal as relaxed in r²SCAN", "program": "VASP 6.6.1", "settings": {"compare": "elements"}, "run_in": "BEEF-vdW", "as_run": ["Energies in BEEF-vdW, by VASP. Each spread is one standard deviation over its ensemble of functionals, with the structures and densities held.", "The crystal was relaxed again in BEEF-vdW, without spin, as its ground state had no moments, and its volume grew by 2.9%."], "by_quantity": ["formation energy: BEEF-vdW, with its ensemble's spread"], "in_general": "The crystal, its elements and competing phases are relaxed in BEEF-vdW, which has an ensemble of variants (Wellendorff et al., 2012). All variants are GGAs with the same dispersion, so their spread misses shared errors. Of our 124 nonmagnetic compounds, 65% had a measured enthalpy within one spread. BEEF-vdW's formation enthalpies averaged 0.18 eV per atom too shallow for insulators, 0.12 for carbides, nitrides and borides, and about right for intermetallics. VASP gives the energies, their parts, forces and stresses, and ASE makes the ensemble's members from the parts. Our own scripts step the structures to their minima, take differences between phases, and work out the members' spread and shares.", "caveats": ["Our PAW files hold the 4f electrons of Pr in the core, as those of a trivalent ion, so its 4f moments and levels are left out unless a method treats that shell by name."]}, "notes": ["Energies in BEEF-vdW, by VASP. Each spread is one standard deviation over its ensemble of functionals, with the structures and densities held.", "It wasn't set against any competing phase."], "structure": {"cell": {"a": 7.441, "b": 4.602, "c": 5.754}, "sites": [["Pr", "4c", 0.1828, 0.25, 0.1389], ["Pt", "4c", 0.0444, 0.25, 0.652]], "relaxed_in": "r²SCAN", "starting_structure": "a calculated one from the Materials Project"}, "values": {"formation_energy_in_BEEF-vdW_in_eV_per_atom": -1.129, "spread_of_the_formation_energy_over_BEEF-vdW's_ensemble_in_eV_per_atom": 0.174}, "notes_on_the_results": {"notes": ["The crystal was relaxed again in BEEF-vdW, without spin, as its ground state had no moments, and its volume grew by 2.9%.", "Formation energy: −1.129 eV per atom, with a spread of 0.174, from double hcp Pr (space group P6_3/mmc) and fcc Pt (space group Fm-3m, ferromagnetic in BEEF-vdW, unlike the real metal)."], "on_the_method": {"uncertainty_of_the_calculation": {"formation energy": "0.17 eV per atom"}}}, "run_times": {"this_calculation": ["VASP, BEEF-vdW single point, 2 runs (8 atoms): 47 s (24 k-points, light settings) and 2.2 min (240 k-points) on 16 vCPUs (AMD EPYC).", "The learned potential PET-OMat, finite-difference Hessian to precondition DFT's relaxation, 2 runs (8 atoms): 9 to 12 s each on 4 vCPUs (AMD EPYC).", "VASP, BEEF-vdW relaxation, 2 runs (8 atoms): 4.8 min (96 k-points, 4 steps) and 5.6 min (240 k-points, 5 steps) on 16 vCPUs.", "VASP, BEEF-vdW single point with its error ensemble, 3 runs: from 28 s (1 atom, 19×19×19 k-mesh, spin-polarised) to 2.7 min (8 atoms, 240 k-points) on 16 vCPUs, summing to 3.9 min.", "Together these used 4.6 vCPU-hours."]}}